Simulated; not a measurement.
{"formula": "ZnSnAs2", "space_group": "I-42d", "property": "sound speeds, the Debye temperature, and rough estimates of the thermal conductivity", "method": {"name": "Christoffel's equation for sound, starting from the crystal as relaxed in rVV10", "program": "VASP 6.6.1", "run_in": "rVV10", "by_quantity": ["Debye temperature, longitudinal speed of sound, transverse speed of sound: rVV10, from the elastic constants"], "in_general": "The elastic constants, from strained cells in the ground state's own method, give the speeds and the Debye temperature. Cahill's model gives the conductivity of a glass, and Slack's formula a rough one for the crystal, with no scattering calculated and the anharmonicity guessed from Poisson's ratio. In our test on 51 measured crystals, with r²SCAN's elastic constants, Slack's was typically off by a factor of 2.6, either way. The ground state's own program gives the stresses. Our own scripts fit the elastic constants to them, and apply the published formulas."}, "values": {"longitudinal_sound_speed_of_a_polycrystal_in_km/s": 4.17, "shear_sound_speed_of_a_polycrystal_in_km/s": 2.35, "Debye_mean_of_the_sound_speeds_in_km/s": 2.59, "highest_sound_speed_in_any_direction_in_km/s": 4.45, "lowest_sound_speed_in_any_direction_in_km/s": 1.87, "acoustic_impedance_of_a_polycrystal_in_MRayl": 21.6, "Debye_temperature_from_the_elastic_constants_in_K": 258, "least_lattice_thermal_conductivity_at_300_K_by_Cahill's_model_in_W/(m_K)": 0.53, "lattice_thermal_conductivity_at_300_K_by_Slack's_formula_in_W/(m_K)": null}, "structure": {"cell": {"a": 5.969, "c": 12.006}, "sites": [["Zn", "4a", 0, 0, 0], ["Sn", "4b", 0, 0, 0.5], ["As", "8d", 0.2249, 0.25, 0.125]], "relaxed_in": "rVV10", "starting_structure": "a measured one from the Crystallography Open Database"}, "notes_on_the_results": {"notes": ["Sound, from the elastic constants by VASP's rVV10: in a polycrystal 4.17 km/s lengthwise and 2.35 in shear, from a bulk modulus of 52.2 GPa, a shear modulus of 28.6 GPa and a density of 5.19 g/cm³. Its acoustic impedance is 21.6 MRayl.", "The three waves' speeds in km/s are 3.84, 2.71 and 2.70 along a; 3.89, 2.70 and 2.70 along c. Over all directions they range from 1.87 to 4.45.", "Debye temperature: 258 K, from a mean speed of 2.59 km/s, which is over the single crystal's directions and weights the slowest waves most.", "Cahill's model gives 0.53 W/(m K) at 300 K for the conductivity that its lattice would have as a glass, which is roughly the least that it could have.", "In rVV10 it is a metal, whose electrons carry and scatter heat, so Slack's estimate is left out."]}, "run_times": {"this_calculation": ["The learned potential PET-OMat, finite-difference Hessian to precondition DFT's relaxation, 4 runs (8 atoms): 9 to 10 s each on 4 vCPUs, summing to 38 s.", "VASP, rVV10 relaxation in a fixed cell for the elastic constants, 4 runs (8 atoms, 12×12×12 k-mesh, 3 steps): 21 to 54 min each on 16 vCPUs (AMD EPYC), summing to 2.5 h.", "Together these used 40 vCPU-hours."]}}